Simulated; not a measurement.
{"formula": "Ta2GaC", "space_group": "R3m", "property": "surface energy and work function", "of": {"face": "(0 0 0 1)", "terminations": ["Ga, with Ta at 2.19 Å and C at 3.45 Å beneath it as cut", "Ta, with C at 1.25 Å beneath it as cut"]}, "method": {"name": "r²SCAN on a slab", "program": "dft", "known_error": "In our r²SCAN tests, work functions were 0.2 eV too low on average and up to 0.7 (37 faces of 16 crystals), and five elements' mean surface energies within 21% of measurement; compounds' are untested."}, "notes": ["The surface stress is rough: in our test on one face of a metal, it went from 0.8 to 1.9 N/m with the mesh and the thickness.", "The cut breaks 36.3 Ta–Ga (2.80 Å) bonds per nm², for the two new faces together.", "The slab's two sides differ, so its energy and stress are their means, and any pair of numbers is in the order of the terminations.", "The slab is bare and stoichiometric. A learned potential (PET-OMat) chose its cut and starting positions, from which r²SCAN relaxed it, with its middle held. A reconstruction may have been missed, and no other thickness was tried.", "The values leave out spin–orbit coupling."], "structure": {"cell": {"a": 3.087, "c": 20.558}, "sites": [["Ta", "3a", 0, 0, 0], ["Ta", "3a", 0, 0, 0.2117], ["Ga", "3a", 0, 0, 0.4382], ["C", "3a", 0, 0, 0.6061]], "relaxed_in": "r²SCAN", "starting_structure": "a calculated one from the Alexandria database", "slab": {"atoms": 16, "thickness_A": 13.7, "surface_cell": {"a": 3.09, "b": 5.35, "gamma": 90.0}}}, "values": {"mean_surface_energy_J_per_m2": 2.56, "work_function_eV": [4.53, 5.08], "mean_tensile_surface_stress_averaged_over_directions_N_per_m": 1.4, "outer_atoms_move_out_from_slab_middle_A": [{"Ga": 0.05}, {"Ta": -0.03}]}, "ground_state": {"method": "r²SCAN", "program": "dft", "energy_above_hull_meV_per_atom": 0, "magnetic_order": "none"}, "notes_on_the_results": {"notes": ["Relaxing doubles the face's cell.", "Another cut of this face gives 2.53 J/m², as the mean of its two sides."]}, "run_times": {"this_property": ["The learned potential PET-OMat, first guess at the structure, which DFT may not use (4 atoms): 12 s on 4 vCPUs (AMD EPYC).", "The learned potential PET-OMat, screening and relaxations of candidate slabs, 3 runs (at most 112 atoms): from 32 s (1 face) to 2.7 min (13 faces) on 16 vCPUs (AMD EPYC), summing to 3.9 min.", "r²SCAN relaxation in a fixed cell, 3 runs (cell with vacuum): from 30 s to 84 s (both of those: 24 atoms, 72 k-points, 6 steps) on 16 vCPUs, summing to 2.5 min.", "r²SCAN relaxation in a fixed cell (8 atoms, 144 k-points, cell with vacuum, 4 steps): 17 s on 4 vCPUs (Intel Xeon).", "r²SCAN single point, 4 runs: from 13 s (16 atoms, 198 k-points, cell with vacuum) to 92 s (24 atoms, 144 k-points, cell with vacuum) on 16 vCPUs, summing to 3.8 min.", "r²SCAN single point, 4 runs: from 31 s (8 atoms, 324 k-points, cell with vacuum) to 2.0 min (4 atoms, 3,744 k-points) on 4 vCPUs (Intel Xeon), summing to 5.5 min.", "Together these used 3.1 vCPU-hours.", "These runs were for 4 cuts of its faces together."]}}